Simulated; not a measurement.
{"formula": "MoFeP", "space_group": "Pnma", "property": "Bader charges", "method": {"name": "r²SCAN, with Bader's analysis of the density", "program": "our DFT code", "known_error": "In our tests on over 100 crystals, our DFT code's and VASP's mean charges of an element differed by 0.01 e in the median, and by about 0.3 e at most, in perchlorates, where our DFT code's match a calculation with all the electrons."}, "notes": ["A Bader charge is not an oxidation state: in a salt it's usually smaller, and in an alloy it also counts how the atoms share the space.", "Our own script averages the atoms' charges, and gives any maximum of the density on a bond between two like atoms of a non-metal or metalloid to those atoms.", "Electrons between the atoms, as in an electride, count as an atom's unless the density has a maximum there.", "The remaining notes are on the crystal's structure and ground state.", "r²SCAN puts the magnetic metals Cr, Fe and Co too low in energy beside many of their compounds, so one that has been made can seem unstable, most of all where that element is among its competing phases.", "r²SCAN can give a metal moments that are too large, or that the real one lacks, and can choose the wrong order."], "caution": "The crystal's structure or ground state is in some doubt; see the notes after the results.", "structure": {"cell": {"a": 5.893, "b": 3.638, "c": 6.682}, "sites": [["Mo", "4c", 0.027, 0.25, 0.1727], ["Fe", "4c", 0.14, 0.25, 0.5629], ["P", "4c", 0.2719, 0.25, 0.88]], "relaxed_in": "r²SCAN", "starting_structure": "a calculated one from the Materials Project"}, "values": {"mean_charges_e": {"Mo": 0.84, "Fe": 0.09, "P": -0.93}, "mean_basin_volumes_Å3": {"Mo": 12.9, "Fe": 9.8, "P": 13.2}}, "ground_state": {"method": "r²SCAN", "program": "our DFT code", "energy_above_hull_meV_per_atom": 16, "magnetic_order": "antiferromagnetic", "kind_of_order_is_decided_in_this_method": false}, "notes_on_the_results": {"notes": ["The remaining notes are on the crystal's structure and ground state.", "Learned potentials relaxed some other structures of this formula and put them higher, and DFT didn't calculate them, so one may still be lower.", "The magnetic order is undecided, since the lowest states are too close to rank with confidence."]}, "run_times": {"this_property": ["Our DFT code, r²SCAN single point with Bader charges (12 atoms, 600 k-points, spin-polarised): 2.2 min on 16 vCPUs (AMD EPYC)."]}}